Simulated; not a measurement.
{"formula": "NiRh6Ir5", "space_group": "Cmmm", "property": "plasma frequency and Fermi velocity", "method": {"name": "r²SCAN", "program": "The DFT code and BoltzTraP2 26.3.1", "known_error": "In our tests on 28 metals, its plasma frequencies missed the measured ones by 13% in the median and were mostly too high, most of all in the magnets Fe and FeSn, at 1.7 and 2.6 times the measured."}, "notes": ["BoltzTraP2 interpolated the bands from 10500 irreducible k-points. The sums over the Fermi surface are at 300 K, without spin–orbit coupling. The plasma frequency is Drude's, unscreened. All electrons are taken to have one mean free path λ, which isn't calculated. Correlations that make electrons heavier are left out."], "caution": "The crystal's structure or ground state is in some doubt; see the notes after the results.", "values": {"plasma_frequency_eV": 5.83, "rms_fermi_velocity_1e5_m_per_s": 4.19, "resistivity_times_mean_free_path_1e-16_ohm_m2": 6.73, "lowest_plasma_frequency_eV": 5.77, "highest_plasma_frequency_eV": 5.89, "resistivity_times_mean_free_path_along_best_axis_1e-16_ohm_m2": 6.7, "resistivity_times_mean_free_path_along_worst_axis_1e-16_ohm_m2": 6.78}, "structure": {"cell": {"a": 3.795, "b": 11.385, "c": 7.603}, "sites": [["Ni", "2a", 0, 0, 0], ["Rh", "4l", 0, 0.5, 0.2502], ["Rh", "8n", 0, 0.1653, 0.248], ["Ir", "2d", 0, 0, 0.5], ["Ir", "4i", 0, 0.3326, 0], ["Ir", "4j", 0, 0.3317, 0.5]], "relaxed_in": "r²SCAN", "starting_structure": "a calculated one from the Alexandria database"}, "ground_state": {"method": "r²SCAN", "program": "dft", "energy_above_hull_meV_per_atom": 23, "magnetic_order": "none", "kind_of_order_is_decided_in_this_method": false}, "notes_on_the_results": {"notes": ["The plasma frequency is 5.89 eV along c, 5.83 along b and 5.77 along a, with a root mean square of 5.83. On their own k-mesh, these sums have 1.02 states per eV and atom at the Fermi level.", "The resistivity times λ is 6.70 × 10⁻¹⁶ Ω m² along a, 6.71 along b and 6.78 along c, with a harmonic mean of 6.73.", "The remaining notes are on the crystal's structure and ground state.", "The magnetic order is undecided, since the lowest states are too close to rank with confidence."]}, "run_times": {"this_property": ["r²SCAN single point with band energies, 28 runs (12 atoms, 288 k-points): from 7 s (bands at 88 k-points) to 68 s (bands at 551 k-points) on 16 vCPUs, summing to 14 min.", "BoltzTraP2, band interpolation and Boltzmann transport, 4 runs (12 atoms): from 5 s (14 bands, 88 irreducible k-points) to 17 s (15 bands, 1,367 irreducible k-points) on 4 vCPUs (AMD EPYC), summing to 36 s.", "BoltzTraP2, band interpolation and Boltzmann transport, 2 runs (12 atoms, 15 bands): 45 s (3,753 irreducible k-points) and 7.7 min (10,500 irreducible k-points) on 32 vCPUs (AMD EPYC).", "Together these used 8.3 vCPU-hours."]}}